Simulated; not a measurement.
{"material": "amorphous Nb₇₂Ge₁₄Zr₁₄ oxide", "nominal_atomic_percent": {"Ge": 4.17, "Nb": 21.43, "O": 70.24, "Zr": 4.17}, "how_its_cells_were_made": "The learned potential PET-MAD-S 1.6 cooled 6 melts of about 101 atoms (starting temperature 3000 to 3900 K) at 65 to 87 K/ps, with its pressure corrected to DFT's, to 45% of their starting temperature, and then to 300 K in a few ps. VASP, in r²SCAN+rVV10 without spin, then relaxed each glass's atoms and volume at 0 K. Springs kept the hot anions from pairing. So fast a quench leaves more disorder than a real glass has, and the composition may really crystallise or unmix.", "cell": "Number 3 of 6. One cell's values scatter about the glass's.", "atoms_in_the_cell": {"Ge": 4, "Nb": 20, "O": 68, "Zr": 5}, "structure": {"method": "A learned potential's quench, last relaxed in r²SCAN+rVV10 by our DFT code.", "cubic_cell_side_angstrom": 10.922, "positions_angstrom": {"Ge": [[5.52, 2.47, 3.3], [6.33, 8.11, 9.71], [0.84, 2.39, 9.38], [0.02, 7.28, 4.88]], "Nb": [[5.67, 1.4, 0.5], [5.61, 10.6, 5.5], [3.91, 1.25, 8.1], [3.07, 9.06, 4.49], [10.6, 6.7, 1.35], [10.65, 9.93, 0.25], [7.7, 7.77, 4.74], [1.93, 4.28, 2.51], [7.86, 9.66, 1.45], [1.59, 2.25, 5.39], [7.76, 6.13, 8.3], [9.52, 1.43, 3.7], [6.82, 3.09, 8.94], [4.71, 5.26, 10.92], [10.74, 5.08, 9.17], [2.94, 8.47, 0.95], [3.38, 8.49, 8.1], [9.54, 1.57, 6.97], [9.55, 4.47, 4.59], [0.74, 10.36, 8.08]], "O": [[1.31, 5.7, 1.35], [0.71, 0.85, 6.64], [1.57, 8.0, 5.04], [2.64, 2.54, 3.83], [1.08, 8.4, 1.02], [7.88, 2.09, 7.78], [5.88, 6.76, 4.4], [6.73, 4.6, 7.69], [10.69, 5.69, 5.54], [4.4, 1.7, 2.13], [5.02, 2.9, 8.29], [9.55, 8.49, 1.14], [3.87, 4.54, 1.52], [10.41, 2.78, 5.47], [3.18, 1.55, 6.36], [2.97, 5.36, 3.7], [5.2, 8.96, 8.74], [2.95, 8.32, 9.97], [1.51, 8.8, 7.42], [7.64, 8.57, 3.07], [2.71, 10.7, 8.43], [8.78, 0.85, 5.34], [1.29, 5.41, 8.25], [6.32, 10.8, 1.33], [3.5, 6.78, 7.62], [2.43, 2.67, 8.68], [5.38, 0.38, 7.31], [8.77, 0.13, 2.66], [8.09, 3.81, 5.58], [6.98, 9.39, 5.64], [6.76, 8.51, 0.41], [2.26, 10.59, 4.05], [3.24, 10.21, 1.28], [1.85, 3.84, 6.18], [9.72, 10.85, 7.81], [0.61, 0.71, 9.73], [4.82, 9.95, 3.98], [9.25, 5.44, 1.47], [5.94, 1.4, 4.63], [3.52, 4.99, 9.63], [0.11, 9.21, 9.5], [7.9, 7.92, 8.92], [0.31, 3.68, 10.42], [0.44, 1.3, 3.68], [1.87, 2.69, 1.4], [6.73, 2.54, 1.99], [0.64, 0.1, 1.39], [8.89, 10.61, 0.11], [6.03, 6.35, 9.65], [6.36, 5.5, 1.57], [8.35, 5.95, 4.21], [7.19, 1.72, 10.33], [4.0, 9.3, 6.21], [5.53, 4.13, 3.84], [9.44, 5.58, 7.83], [10.74, 7.12, 3.16], [0.36, 4.2, 3.46], [7.24, 6.73, 6.55], [8.97, 3.15, 3.06], [10.51, 6.52, 10.27], [4.56, 4.74, 6.28], [4.35, 7.01, 0.91], [3.41, 7.94, 2.95], [8.08, 4.44, 9.88], [9.48, 8.18, 5.32], [4.44, 1.04, 10.12], [10.51, 2.88, 8.17], [5.79, 3.65, 10.72]], "Zr": [[2.25, 0.99, 2.32], [4.63, 6.07, 2.91], [3.16, 4.6, 7.62], [6.36, 4.99, 5.59], [7.67, 4.21, 1.09]]}}, "density": {"method": "The volume that VASP's r²SCAN+rVV10 gave after the learned potential's quench.", "known_error": "It was 4% from the measured density (root mean square) in 45 oxide glasses and dense films.", "g_per_cm3": 4.71}, "thermal_conductivity": {"method": "Calculated by the harmonic theory of Allen and Feldman, in r²SCAN+rVV10 without spin, by our plane-wave PAW DFT code. That relaxed the cell's atoms again at its volume, to 0.003 eV/Å, and found its force constants by perturbation theory, at 500 eV and Γ. They were interpolated to 4×4×4 wavevectors, with the long-ranged forces of the Born charges. A mode's diffusivity sums its couplings to the others by the heat flux, and we gave that sum's delta function a Gaussian's standard deviation of 1.1 meV, which is four spacings of the lower half of the modes. The modes have Bose–Einstein statistics, and the structure is frozen at every temperature. Anharmonicity, the long free paths of sound waves, any electrons' heat and a film's interfaces are left out.", "known_error": "It usually reads low, and it failed its check on films. For about 55 bulk oxide glasses at room temperature, it gave a median 0.8 of the measured value, and 0.65 to 1.1 for eight in ten. About a quarter of those were measured as diffusivities, which we multiplied by our own heat capacities. For 19 oxide and nitride films the median was 0.8 too, but that range was 0.5 to 1.6, and it predicted the changes between one laboratory's films no better than assuming none. In–Zn and In–Ga–Zn oxides read 0.45 to 0.75, and no oxide of Hf or Zr could be checked. Other temperatures are nearly unchecked, and the cold values can be much lower still, as Si₃N₄'s was at 100 K.", "at_300_k_w_per_m_k": 0.821, "along_x_y_and_z_at_300_k_w_per_m_k": [0.815, 0.778, 0.87], "by_temperature_w_per_m_k": {"100 K": 0.415, "150 K": 0.57, "200 K": 0.681, "250 K": 0.761, "300 K": 0.821, "400 K": 0.898, "500 K": 0.944, "600 K": 0.972}}, "dielectric_response": {"method": "Perturbation theory in r²SCAN+rVV10 by our DFT code, on a shifted 2×2×2 mesh, with the ions' part from the harmonic modes at Γ. One soft mode can dominate that part in a cell.", "known_error": "These weren't themselves checked against measurements. In 356 oxide cells both constants were a median 2% above those of a method in VASP, whose static constant erred by about 25% against measured oxides. That one was 1.6 to 1.8 times too high for five of nine films with much La or Zr, and only 0.4 to 0.6 of the four highest measured constants, those of Nb₂O₅, SrTa₂O₆, LaLuO₃ and a bismuth borate.", "electronic_dielectric_constant": 4.59, "static_dielectric_constant": 24.6, "mean_born_charges_e": {"Ge": 3.83, "Nb": 6.23, "O": -2.47, "Zr": 5.57}}, "run_times": ["r²SCAN+rVV10 relaxation, perturbation theory with a field and Allen–Feldman sums in our DFT code (97 atoms): 566 s on 16 vCPUs (AMD EPYC)."]}